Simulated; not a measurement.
{"formula": "NaRu(PO4)2", "space_group": "R-3", "property": "refractive index and optical absorption", "method": {"name": "r²SCAN by independent particles, moved to HSE06's gap, without excitons, local fields, phonons or spin–orbit coupling", "program": "dft", "known_error": "We have no test on magnets, and in our tests on 54 other crystals with direct gaps over 1.2 eV, it missed the refractive index measured below the gap by 3% on average."}, "notes": ["The onsets share the error of HSE06's gap. In our one test on a magnet of a 4d or 5d metal HSE06's gap was about 2 eV wider than the measured one, and in 44 magnetic insulators of 3d metals it missed by 0.7 eV on average.", "The remaining notes are on the crystal's structure and ground state.", "r²SCAN can choose the wrong magnetic order, or give one to a crystal that really has none."], "caution": "Some of these results are doubtful; see the notes after them.", "structure": {"cell": {"a": 4.735, "c": 23.452}, "sites": [["Na", "3a", 0, 0, 0], ["Ru", "3b", 0, 0, 0.5], ["P", "6c", 0, 0, 0.2397], ["O", "6c", 0, 0, 0.3029], ["O", "18f", 0.015, 0.374, 0.8818]], "relaxed_in": "r²SCAN", "starting_structure": "a calculated one, made by putting other elements into a structure from the Materials Project or the Crystallography Open Database and relaxing it with the learned potential PET-OMat"}, "values": {"refractive_index_at_long_wavelengths": 2.14, "electronic_permittivity": 4.6, "refractive_index_at_589_nm": 2.63, "refractive_index_at_589_nm_by_polarisation": {"across c": 2.71, "along c": 2.48}, "birefringence_at_long_wavelengths": 0.025, "birefringence_at_589_nm": 0.379, "abbe_number": null, "onset_of_direct_absorption_at_1_per_μm_eV": 2.12, "onset_above_band_gap_eV": 0.07, "onset_of_direct_absorption_at_10_per_μm_eV": 2.43, "direct_absorption_at_589_nm_per_μm": 0.55, "efficiency_of_an_ideal_solar_cell_0.5_μm_thick_by_direct_absorption_percent": 19.4}, "ground_state": {"method": "r²SCAN", "program": "dft", "energy_above_hull_meV_per_atom": 53, "magnetic_order": "antiferromagnetic"}, "notes_on_the_results": {"notes": ["Every transition is moved up by 1.10 eV, which makes the least direct gap 2.10 eV, as in HSE06. The band gap in HSE06 is 2.05 eV, and without phonons nothing is absorbed between the two.", "The transition across r²SCAN's least direct gap is forbidden or nearly so: its Kane energy 2|p|²/m is under 0.01 eV. No transition at that point up to 3.0 eV higher has a mean Kane energy of 1 eV.", "Some polarisation reaches 1 per μm at 2.10 eV, and at 2.33 eV all of them do, a spread of 0.23 eV. By axis, it is first reached at 2.11 eV across c and 2.33 eV along c.", "Up to 9 eV, the mean ε₂, smoothed by 0.1 eV, has peaks of 5.5 at 3.2 eV, 2.6 at 5.2 eV, 2.3 at 5.9 eV and 3.4 at 7.0 eV.", "Light of 589 nm lies above the direct gap, so the index there is the real part of a complex one, which we haven't tested and which can change fast with the wavelength. The mean index rises by 0.4746 from 656 to 486 nm, for an Abbe number of 3.5, which doesn't count, since the crystal absorbs at or near those wavelengths.", "Sunlight (AM1.5G) offers 13.5 mA/cm² above the band gap of 2.05 eV, of which a film 500 nm thick on a mirror, with no reflection at its front, absorbs 12.1 by direct transitions. With only the radiative loss of a perfect absorber with that gap, a film's efficiency would be 19.4%. That is as uncertain as the absorption near the edge.", "The shift exceeds the gap that it corrects, so the strength of the absorption near the edge is uncertain. Where that absorption is strong, the index is uncertain too, even at long wavelengths. In a magnet one shift for all transitions is crude, and those within an ion's own shell, which colour many such crystals, are missing. Its magnetic order, with its orbitals, has less symmetry than the given structure, and so adds to any difference between polarisations. Domains, or warmth, would average that part out.", "The order of its spins splits polarisations that the given structure makes alike, so the spread of the onsets is unsure, and the birefringence may owe something to that order.", "The remaining notes are on the crystal's structure and ground state.", "A non-collinear magnetic order, of which none was calculated, is likely to be lower.", "Without a U, the gap in r²SCAN of a compound with moments on an open d shell can be several times too narrow.", "The ground state leaves out spin–orbit coupling, which is strong on Ru, and can change or remove the moments, and with them the order and any gap."]}, "run_times": {"this_property": ["HSE06 single point with band energies (24 atoms, 32 k-points, bands at 5 k-points, spin-polarised): 1.7 min on 16 vCPUs (Intel Xeon).", "r²SCAN single point with independent-particle optics (24 atoms, 128 k-points, 161 bands, k·p interpolation between the k-points, spin-polarised): 80 s on 16 vCPUs (Intel Xeon).", "r²SCAN single point with independent-particle optics (24 atoms, 128 k-points, 1 k-point for the optics, 41 empty bands, spin-polarised): 51 s on 16 vCPUs (Intel Xeon).", "Together these used 63 vCPU-minutes."]}}